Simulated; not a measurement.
{"formula": "CaMnSi2O6", "space_group": "C2/c", "property": "magnetic ordering temperature, exchange couplings and magnons", "method": {"name": "r²SCAN+U (U = 1.7 eV on Mn) fit to collinear orders' energies, with a classical Monte Carlo", "program": "The DFT code and UppASD 6.0.2", "known_error": "On oxides and fluorides with a U it was mostly too low, and came within a quarter of the measured ordering temperature for 7 of 9 in our first test but only 1 of 11 in a second, where it gave 0.1 to 2 times the measured one, and it was far too high for a ferromagnetic iodide."}, "notes": ["The couplings are from the energies of collinear orders, with the relaxed crystal held. 14 runs were made, in cells of up to 40 atoms. The k-meshes have 24 to 48 points.", "The magnons are from linear spin-wave theory without anisotropy.", "The Curie–Weiss temperature is much rougher than an ordering temperature, and can have the wrong sign where couplings compete.", "A coupling's neighbours are the number of such pairs that an atom of its first site has, on average.", "With the same couplings, quantum spins S would have mean-field and Curie–Weiss temperatures (S + 1)/S times as large as these classical ones.", "With a U the couplings and magnons may still be too strong. Classical spins order too low, which can hide that in the temperature.", "The remaining notes are on the crystal's structure and ground state.", "In our tests on oxides of divalent Mn or Ni, the gap in r²SCAN with a U was mostly too narrow, by up to 1.8 eV.", "r²SCAN+U can choose the wrong magnetic order, or give one to a crystal that really has none."], "values": {"neel_temperature_K": 8.6, "mean_field_temperature_K": 27, "curie_weiss_temperature_K": -34, "model_keeps_the_order": true, "magnon_bandwidth_meV": 3.2, "fastest_magnon_speed_km_per_s": 1.2, "slowest_magnon_speed_km_per_s": 0.38, "mean_spins_with_what_they_induce_μB": {"Mn": 5.0}, "chief_couplings": [{"pair": "Mn–Mn", "distance_Å": 3.16, "neighbours": 2, "spins": "opposed", "J_meV": -3.27}, {"pair": "Mn–Mn", "distance_Å": 5.29, "neighbours": 2, "spins": "parallel", "J_meV": 0.01}, {"pair": "Mn–Mn", "distance_Å": 5.74, "neighbours": 2, "spins": "opposed", "J_meV": -0.63}, {"pair": "Mn–Mn", "distance_Å": 6.75, "neighbours": 4, "spins": "parallel", "J_meV": -0.21}, {"pair": "Mn–Mn", "distance_Å": 6.83, "neighbours": 2, "spins": "opposed", "J_meV": -0.03}]}, "structure": {"cell": {"a": 9.952, "b": 9.127, "c": 5.287, "beta": 105.08}, "sites": [["Ca", "4e", 0, 0.1987, 0.25], ["Mn", "4e", 0, 0.5951, 0.25], ["Si", "8f", 0.2125, 0.092, 0.7619], ["O", "8f", 0.1206, 0.4067, 0.1548], ["O", "8f", 0.1367, 0.2434, 0.6703], ["O", "8f", 0.1519, 0.0191, 0.0012]], "relaxed_in": "r²SCAN+U (U = 1.7 eV on Mn)", "starting_structure": "a measured one from the Crystallography Open Database"}, "ground_state": {"method": "r²SCAN+U", "program": "dft", "energy_above_hull_meV_per_atom": 0, "magnetic_order": "antiferromagnetic"}, "notes_on_the_results": {"notes": ["They are fitted to E = −Σ J e·e over pairs of unit vectors, so a positive J favours parallel spins. There are 5 couplings, out to 6.8 Å, which take in those of longer bonds. The fit misses the energies by 0.00 meV per spin, where those energies span 7.9 meV per spin.", "All of one atom's couplings add up to: Mn +7.03 meV. In such a sum each counts as positive where it favours this order. In the model, parallel spins lie 7.9 meV per spin above this order, with the structure held.", "In the model this order is stable against every small turn, so no spiral, canting or other order lies lower."]}, "run_times": {"this_property": ["r²SCAN+U single point, 2 runs (20 atoms, 48 k-points, spin-polarised): 22 to 32 s each on 4 vCPUs (AMD EPYC).", "r²SCAN+U single point, 12 runs (40 atoms, 24 k-points, spin-polarised): 11 to 41 s each on 16 vCPUs, summing to 5.5 min.", "UppASD, classical Heisenberg Monte Carlo temperature scan with the model's ground state and spin waves (2 spins and 12 couplings per cell, supercells of some thousands of spins): 14 s on 16 vCPUs (Intel Xeon).", "Together these used 95 vCPU-minutes."]}}